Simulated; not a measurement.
{"conductor": "AuAl2 (fluorite)", "space_group": "Fm-3m (225)", "shape": "a free-standing wire along [110]", "atoms_in_the_bare_cut's_repeat": "Al14Au7", "nominal_diameter_nm_at_r²SCAN's_lattice": 1.07, "series": ["The wires of AuAl2 (fluorite) along [110]", "Conductors' bare wires of about 1.25 nm in diameter"], "about": "The ballistic conductance counts the channels that are open along the current, with the atoms at rest. It's the most that this perfect periodic structure could pass, with ideal contacts, and isn't a resistivity: a real line conducts far less once it's longer than a mean free path, and roughness can scatter its surface's states most.", "method": "Plane-wave PAW DFT in VASP, in r²SCAN, PBEsol, RPBE and PBEsol+SOC, at 450 eV, with the datasets Al and Au, about 11 Å of vacuum and no dipole correction. The structure is r²SCAN's, and in PBEsol and RPBE it's scaled evenly to that method's own bulk volume, without being relaxed again. PBEsol+SOC adds spin–orbit coupling to PBEsol's converged potential, without further self-consistency. The self-consistent run, which gives the work function, has a Gaussian smearing of 0.06 eV, and k-points that span 60 Å or more. In its fixed potential we took the bands and their slopes at 45 k-points in r²SCAN, on a mesh that is 3 times as fine near the Fermi level. Our own script then continued each level linearly across its cell of that mesh, found the chemical potential at 300 K, and averaged the number of open channels over the electrons' energies. The bulk's values are calculated likewise, along the same direction. The nominal diameter and cross-section are those of a cylinder that holds the conductor's atoms at the bulk's mean volume for an atom. The excess energy is at 0 K, over as much of the bulk crystal as its atoms make. 1 fΩ m² is 10⁻¹⁵ Ω m², and one quantum is 77.5 µS.", "structure_found_by": "Of the round cuts of about this diameter through the crystal, we took the one that breaks the fewest bonds for its girth and keeps near the formula, by a count of bonds and not by DFT. It keeps r²SCAN's bulk lattice along its axis, in the shortest repeat. PBEsol relaxed all its atoms, both as cut and from a shaken start with no symmetry. The shaken one ended no lower, to within 7 meV, so r²SCAN then relaxed the other. Longer repeats and other packings weren't searched, so it needn't be the lowest form, and a real wire might reconstruct or break up. r²SCAN's relaxation has 0.1 eV of smearing, and k-points that span 80 Å or more. With those it also tried a start with parallel moments and one with mixed signs. No moment of 0.1 μB stayed that lowers the cell by 3 meV, so the final runs start with no spin. r²SCAN was also searched again with its final run's settings, from parallel and mixed moments, and the lowest settled state is taken if it's over 3 meV lower, in that method alone and with no further relaxation.", "tests": "Our sums gave free electrons' exact conductance within 1% in one, two and three dimensions, but they can miscount at a node or a small gap, usually upwards, unless the mesh there is very fine. Several metals' bulk conductances are within about 1% of those that a second code, our DFT code, gave by another method, and CoSi's and CuAl2's within 3%. A finer mesh moved most tested bulks' by at most about 1%. In six wires, of Cu, Ru, Mo, NiAl, CoSi and NbAs, a cutoff of 600 eV, 5 Å more vacuum or denser k-points in the self-consistent run moved r²SCAN's conductance by at most 1.3%, its excess energy by 0.2% and its work function by 0.09 eV (2%). Two other settings matter more. ", "lab_check": "The conductance hasn't been checked against measurements. The work functions missed our check, on 24 clean faces of ten elements, in films of 1.5 nm or more, against Derry, Kern and Worth's recommended values (as arXiv:1902.07811 quotes them). On average r²SCAN's were 0.28 eV (5.9%) off, PBEsol's 0.20 eV (4.2%) and RPBE's 0.41 eV (8.7%), mostly too low, where our mark was 5%. Their changes between faces were 38 to 43% off, against a mark of 35%, though about 89% had the right sign.", "doubts": ["Some of these results are doubtful; see the notes after them."], "results": {"r²SCAN": {"ballistic_conductance_along": {"[110]": {"in_quanta_of_2e2_over_h": 6.44, "per_area_of_the_cross_section_per_fOhm_m2": 0.559, "the_bulk's_per_fOhm_m2": 0.712, "over_the_bulk's": 0.784, "quanta_with_the_chemical_potential_shifted_by_eV": {"-0.2": 6.44, "-0.1": 7.11, "+0.1": 6.69, "+0.2": 7.43}, "conductivity_over_the_bulk's_if_all_states_had_one_lifetime": 0.527}}, "density_of_states_at_the_chemical_potential_per_eV_and_atom_of_the_conductor": 0.34, "the_bulk's_density_of_states": 0.292, "work_function_eV": 4.25, "excess_energy_eV_per_atom": 0.615, "excess_energy_per_nominal_surface_J_m2": 1.46}, "PBEsol": {"lengths_scaled_by": 0.9993, "ballistic_conductance_along": {"[110]": {"in_quanta_of_2e2_over_h": 6.61, "per_area_of_the_cross_section_per_fOhm_m2": 0.575, "the_bulk's_per_fOhm_m2": 0.717, "over_the_bulk's": 0.801, "quanta_with_the_chemical_potential_shifted_by_eV": {"-0.2": 7.42, "-0.1": 7.2, "+0.1": 7.19, "+0.2": 7.65}, "conductivity_over_the_bulk's_if_all_states_had_one_lifetime": 0.548}}, "density_of_states_at_the_chemical_potential_per_eV_and_atom_of_the_conductor": 0.386, "the_bulk's_density_of_states": 0.302, "work_function_eV": 4.24, "excess_energy_eV_per_atom": 0.615, "excess_energy_per_nominal_surface_J_m2": 1.46}, "RPBE": {"lengths_scaled_by": 1.015, "ballistic_conductance_along": {"[110]": {"in_quanta_of_2e2_over_h": 6.61, "per_area_of_the_cross_section_per_fOhm_m2": 0.557, "the_bulk's_per_fOhm_m2": 0.698, "over_the_bulk's": 0.798, "quanta_with_the_chemical_potential_shifted_by_eV": {"-0.2": 8.51, "-0.1": 7.51, "+0.1": 6.94, "+0.2": 7.14}, "conductivity_over_the_bulk's_if_all_states_had_one_lifetime": 0.547}}, "density_of_states_at_the_chemical_potential_per_eV_and_atom_of_the_conductor": 0.407, "the_bulk's_density_of_states": 0.309, "work_function_eV": 4.12, "excess_energy_eV_per_atom": 0.482, "excess_energy_per_nominal_surface_J_m2": 1.11}, "PBEsol+SOC": {"lengths_scaled_by": 0.9993, "ballistic_conductance_along": {"[110]": {"in_quanta_of_2e2_over_h": 6.34, "per_area_of_the_cross_section_per_fOhm_m2": 0.552, "the_bulk's_per_fOhm_m2": 0.666, "over_the_bulk's": 0.829, "quanta_with_the_chemical_potential_shifted_by_eV": {"-0.2": 6.15, "-0.1": 5.73, "+0.1": 6.07, "+0.2": 6.32}, "conductivity_over_the_bulk's_if_all_states_had_one_lifetime": 0.516}}, "density_of_states_at_the_chemical_potential_per_eV_and_atom_of_the_conductor": 0.425, "the_bulk's_density_of_states": 0.302}}, "agreement_on_the_conductance_per_area": {"[110]": {"range_across_methods_as_percent_of_their_mean": 4, "it_is": "below the bulk's in every method"}}, "inside_the_wire": {"about": "In r²SCAN. The shares of the conductance along [110] weigh each state by its projections on the atoms' spheres, which favour d orbitals.", "a_bond_joins_atoms_of_the_ideal_cut_within_A": 3.12, "percent_of_the_bulk's_bonds_lost": 26, "mean_change_in_a_bond's_length_percent": -1.9, "widest_distance_across_between_nuclei_A": 8.9, "percent_of_atoms_that_lost_a_bond": 76, "percent_of_the_conductance_on_those": 80}, "structure_in_r²SCAN": {"repeat_A": [[4.2457, 0.0, 0.0]], "currents'_directions": {"[110]": [1.0, 0.0, 0.0]}, "atoms_A": [["Au", 0.0, 4.824, 8.766], ["Al", 2.123, 6.074, 9.65], ["Al", 2.123, 3.68, 7.957], ["Al", 0.0, 7.318, 7.953], ["Al", 0.0, 4.764, 6.083], ["Al", 0.0, 4.883, 11.388], ["Al", 0.0, 2.272, 9.598], ["Au", 2.123, 8.563, 8.798], ["Au", 2.123, 6.094, 12.281], ["Au", 2.123, 3.635, 5.389], ["Au", 2.123, 1.243, 8.765], ["Au", 0.0, 7.33, 5.468], ["Al", 2.122, 8.553, 11.408], ["Al", 2.123, 8.568, 6.248], ["Al", 2.123, 6.156, 4.796], ["Au", 0.0, 2.543, 12.223], ["Al", 2.123, 3.689, 13.132], ["Al", 0.0, 9.237, 10.013], ["Al", 2.123, 1.316, 6.281], ["Al", 2.123, 1.519, 11.34], ["Al", 0.0, 7.464, 12.514]]}, "notes_on_the_results": {"doubts": ["An atom moved by 0.6 Å from the ideal cut, so this has partly rebuilt itself, and may no longer have the named faces or the crystal's packing."]}, "run_times": ["r²SCAN relaxation of a bulk crystal, in VASP, 2 runs (3 atoms): 28 to 55 s each on 16 vCPUs (AMD EPYC, Intel Xeon).", "r²SCAN bands of a bulk crystal, in VASP (3 atoms): 250 s on 32 vCPUs (AMD EPYC).", "PBEsol relaxation of a bulk crystal, in VASP, 2 runs (3 atoms): 12 to 22 s each on 16 vCPUs (AMD EPYC, Intel Xeon).", "PBEsol bands of a bulk crystal, in VASP (3 atoms): 193 s on 32 vCPUs (AMD EPYC).", "RPBE relaxation of a bulk crystal, in VASP, 2 runs (3 atoms): 10 to 20 s each on 16 vCPUs (Intel Xeon).", "RPBE bands of a bulk crystal, in VASP (3 atoms): 157 s on 32 vCPUs (AMD EPYC).", "PBEsol bands with spin–orbit coupling of a bulk crystal, in VASP (3 atoms): 761 s on 32 vCPUs (Intel Xeon).", "PBEsol relaxation of a wire, in VASP, 2 runs (21 atoms): 176 to 207 s each on 32 vCPUs (AMD EPYC, Intel Xeon).", "r²SCAN relaxation of a wire, in VASP (21 atoms): 905 s on 32 vCPUs (AMD EPYC).", "r²SCAN single point of a wire, in VASP, 4 runs (21 atoms): 401 to 833 s each on 32 vCPUs (AMD EPYC, Intel Xeon).", "r²SCAN bands of a wire, in VASP (21 atoms): 890 s on 32 vCPUs (AMD EPYC).", "r²SCAN single point of a bulk crystal, in VASP (3 atoms): 100 s on 16 vCPUs (Intel Xeon).", "PBEsol bands of a wire, in VASP (21 atoms): 345 s on 32 vCPUs (AMD EPYC).", "PBEsol single point of a bulk crystal, in VASP (3 atoms): 35 s on 16 vCPUs (AMD EPYC).", "RPBE bands of a wire, in VASP (21 atoms): 616 s on 32 vCPUs (AMD EPYC).", "RPBE single point of a bulk crystal, in VASP (3 atoms): 45 s on 16 vCPUs (Intel Xeon).", "PBEsol bands with spin–orbit coupling of a wire, in VASP (21 atoms): 1,790 s on 32 vCPUs (AMD EPYC)."]}